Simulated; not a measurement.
{"formula": "Na2S2O6·2H2O", "space_group": "Pnma", "property": "refractive index and optical absorption", "method": {"name": "r²SCAN by independent particles, moved to HSE06's gap, without excitons, local fields, phonons or spin–orbit coupling", "program": "dft", "known_error": "In our tests on 54 crystals with direct gaps over 1.2 eV, it missed the refractive index measured below the gap by 3% on average, while Abbe numbers were about a quarter too high, and absorption near the edge was often only half the measured."}, "notes": ["The onsets share the error of HSE06's gap. In our tests on 19 crystals other than halides to which it gave over 6 eV, HSE06 missed the measured gap, mostly an edge of absorption, by 0.65 eV on average, and was usually too narrow.", "Coordinates of k are in the reciprocal axes of the conventional cell.", "The remaining notes are on the crystal's structure and ground state.", "The gap in r²SCAN is typically 20 to 30% too narrow, by our tests."], "caution": "The crystal's structure or ground state is in some doubt; see the notes after the results.", "values": {"refractive_index_at_long_wavelengths": 1.55, "electronic_permittivity": 2.42, "refractive_index_at_589_nm": 1.57, "refractive_index_at_589_nm_by_polarisation": {"along a": 1.56, "along b": 1.57, "along c": 1.58}, "birefringence_at_long_wavelengths": 0.019, "birefringence_at_589_nm": 0.019, "abbe_number": 59, "onset_of_direct_absorption_at_1_per_μm_eV": 7.35, "onset_above_band_gap_eV": 0.01, "onset_of_direct_absorption_at_10_per_μm_eV": 7.41, "direct_absorption_at_589_nm_per_μm": 0, "efficiency_of_an_ideal_solar_cell_0.5_μm_thick_by_direct_absorption_percent": 0.0}, "measured": ["Measured: refractive index 1.4953 (single listed value).", "Measured: refractive index 1.482."], "structure": {"cell": {"a": 6.433, "b": 10.688, "c": 10.516}, "sites": [["Na", "8d", 0.0664, 0.0608, 0.1528], ["H", "8d", 0.184, 0.5671, 0.3914], ["H", "8d", 0.2139, 0.1232, 0.7713], ["S", "4c", 0.2499, 0.25, 0.5437], ["S", "4c", 0.4935, 0.25, 0.0907], ["O", "4c", 0.0867, 0.25, 0.2825], ["O", "4c", 0.1421, 0.25, 0.6666], ["O", "8d", 0.1188, 0.635, 0.561], ["O", "8d", 0.1343, 0.6353, 0.0194], ["O", "8d", 0.2516, 0.0443, 0.8113]], "relaxed_in": "r²SCAN", "starting_structure": "a calculated one from the Materials Project"}, "ground_state": {"method": "r²SCAN", "program": "dft", "energy_above_hull_meV_per_atom": 29, "magnetic_order": "none"}, "notes_on_the_results": {"notes": ["Every transition is moved up by 1.05 eV, which makes the least direct gap 7.34 eV, as in HSE06. That is also its band gap.", "The transition across r²SCAN's least direct gap, at a point near k = (0.33, 0, 0), is weak: its Kane energy 2|p|²/m is 0.19 eV, as a mean over polarisations (0.00 along a, 0.00 along b and 0.58 along c). The first transition at that point whose mean Kane energy is 1 eV or more lies 0.07 eV higher. But absorption is strong just above that gap, so the transition across the least direct gap doesn't describe the edge.", "Some polarisation reaches 1 per μm at 7.34 eV, and at 7.65 eV all of them do, a spread of 0.30 eV. By axis, it is first reached at 7.35 eV along a, 7.65 eV along b and 7.34 eV along c.", "Up to 14 eV, the mean ε₂, smoothed by 0.1 eV, has 5 peaks, of which the lowest in energy and the most prominent are 3.7 at 7.7 eV, 2.7 at 10.1 eV, 2.3 at 11.0 eV and 2.0 at 12.9 eV.", "The remaining notes are on the crystal's structure and ground state.", "Learned potentials relaxed some other structures of this formula and put them higher, and DFT didn't calculate them, so one may still be lower."]}, "run_times": {"this_property": ["HSE06 single point with band energies (64 atoms, 12 k-points, bands at 7 k-points): 26 s on 32 vCPUs (AMD EPYC).", "r²SCAN single point with independent-particle optics (64 atoms, 24 k-points, 12-point k-mesh for the optics, 341 bands, k·p interpolation between the k-points): 62 s on 16 vCPUs (AMD EPYC).", "r²SCAN single point with independent-particle optics (64 atoms, 24 k-points, 1 k-point for the optics, 118 empty bands): 26 s on 16 vCPUs (AMD EPYC).", "Together these used 37 vCPU-minutes."]}}